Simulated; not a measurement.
{"series": "the reactions of one O vacancy (at O164, a vacancy of O) in a stack of amorphous HfO₂ on amorphous SiO₂ (model 2), by the reagent", "what_changes": "the reagent", "about": "These values are gathered from the members' own records, and the series may have further members that aren't given here. A pair of members is compared in the methods that have both. The methods disagree on it if two put it in opposite orders, each by more than any stated margin, and it's otherwise too close to tell if one is within that margin. Signs are counted likewise. A percentage is null where the mean size is within the margin. Agreement between methods doesn't show that they're right.", "quantities": [{"quantity": "the barrier from the start, in eV", "methods_and_checks": [{"for": ["H that leaves", "a proton that strips its H"], "about": "Plane-wave PAW DFT, with waves that fade out about a cutoff of 510 eV and end at 561, the one k-point (¼, ¼, ¼) and 0.01 eV of Gaussian smearing. A learned potential proposed each route, and r²SCAN and HSE06 each relaxed its ends and its elastic band, unless a member's note says otherwise. The other hybrids are single points on HSE06's path, and the other functionals on r²SCAN's. Each member has its own lowest route, so the partner atoms can differ, as well as what the series changes. A route has a start and an end. Each is this route's own local minimum, with the reactants or the products side by side, and their lowest form can lie well under it. Against 10 measured activation energies of H₂'s reaction with dangling bonds and of the H's loss, with zero-point terms, HSE06 was 0.35 eV off on average (16% of their size). That missed our marks, but beat predicting no change between like cases. The others' mean misses were: HISS 0.36 eV (17%), r²SCAN 0.39 eV (18%). At the Si and Ge of a channel, its barriers counted from H₂ in the gas were on average 0.33 eV too low (21%), and its energies to free an H atom 0.48 eV too high (18%). Some of the measured barriers count from H₂ dissolved in the oxide, which could move that first error by 0.1 eV (6%) either way. Those are all in Si, SiGe, SiC or SiO₂, and no other material's, passivant's or step's energy was checked."}, {"for": ["H₂"], "about": "Plane-wave PAW DFT, with waves that fade out about a cutoff of 510 eV and end at 561, the one k-point (¼, ¼, ¼) and 0.01 eV of Gaussian smearing. A learned potential proposed each route, and r²SCAN and HSE06 each relaxed its ends and its elastic band, unless a member's note says otherwise. The other hybrids are single points on HSE06's path, and the other functionals on r²SCAN's. Each member has its own lowest route, so the partner atoms can differ, as well as what the series changes. A route has a start and an end. Each is this route's own local minimum, with the reactants or the products side by side, and their lowest form can lie well under it. A site alone was relaxed once from the clean stack's structure, with no search for lower forms. Against 10 measured activation energies of H₂'s reaction with dangling bonds and of the H's loss, with zero-point terms, HSE06 was 0.35 eV off on average (16% of their size). That missed our marks, but beat predicting no change between like cases. The others' mean misses were: HISS 0.36 eV (17%), r²SCAN 0.39 eV (18%). At the Si and Ge of a channel, its barriers counted from H₂ in the gas were on average 0.33 eV too low (21%), and its energies to free an H atom 0.48 eV too high (18%). Some of the measured barriers count from H₂ dissolved in the oxide, which could move that first error by 0.1 eV (6%) either way. Those are all in Si, SiGe, SiC or SiO₂, and no other material's, passivant's or step's energy was checked."}], "members": [{"member": "H that leaves", "note": "The step is H in the O vacancy → the vacancy + H on a nearby anion, in a cell of charge +1.", "HSE06": 2.48, "HISS": 2.67, "r²SCAN": 2.51}, {"member": "H₂", "note": "The step is the O vacancy + H₂ → 2 H on its cations. In HSE06 and r²SCAN the start's H₂ is stretched, so it is bound to the site and not free. In r²SCAN the start lies under 0.03 eV below the top, and so is hardly a minimum.", "HSE06": 0.07, "HISS": 0.12, "r²SCAN": 0.02, "r²SCAN+rVV10": 0.03, "RPBE": 0.03}, {"member": "a proton that strips its H", "note": "The step is H in the O vacancy + H on a nearby anion → the vacancy + H₂, in a cell of charge +2. In r²SCAN another route's start, with the reactants placed otherwise, lies 0.62 eV under this one's, so the barrier from there is that much higher.", "HSE06": 0.79, "HISS": 0.91, "r²SCAN": 0.63}], "agreement": {"margin": 0.05, "all methods": {"on_each_member's_sign": {"agree": 2, "disagree": 0, "too_close_to_tell": 1}, "on_each_pair's_order": {"agree": 3, "disagree": 0}}, "HISS against HSE06": {"on_each_member's_sign": {"agree": 3, "disagree": 0}, "on_each_pair's_order": {"agree": 3, "disagree": 0}, "mean_difference": 0.12, "mean_absolute_difference_as_percent_of_the_mean_size": 10.8, "mean_absolute_difference_in_changes_between_members_as_percent_of_their_mean_size": 5.8}, "r²SCAN against HSE06": {"on_each_member's_sign": {"agree": 2, "disagree": 0, "too_close_to_tell": 1}, "on_each_pair's_order": {"agree": 3, "disagree": 0}, "mean_difference": -0.06, "mean_absolute_difference_as_percent_of_the_mean_size": 7.2, "mean_absolute_difference_in_changes_between_members_as_percent_of_their_mean_size": 7.9}}}, {"quantity": "the reverse barrier, in eV", "methods_and_checks": [{"for": ["H that leaves", "a proton that strips its H"], "about": "Plane-wave PAW DFT, with waves that fade out about a cutoff of 510 eV and end at 561, the one k-point (¼, ¼, ¼) and 0.01 eV of Gaussian smearing. A learned potential proposed each route, and r²SCAN and HSE06 each relaxed its ends and its elastic band, unless a member's note says otherwise. The other hybrids are single points on HSE06's path, and the other functionals on r²SCAN's. Each member has its own lowest route, so the partner atoms can differ, as well as what the series changes. A route has a start and an end. Each is this route's own local minimum, with the reactants or the products side by side, and their lowest form can lie well under it. Against 10 measured activation energies of H₂'s reaction with dangling bonds and of the H's loss, with zero-point terms, HSE06 was 0.35 eV off on average (16% of their size). That missed our marks, but beat predicting no change between like cases. The others' mean misses were: HISS 0.36 eV (17%), r²SCAN 0.39 eV (18%). At the Si and Ge of a channel, its barriers counted from H₂ in the gas were on average 0.33 eV too low (21%), and its energies to free an H atom 0.48 eV too high (18%). Some of the measured barriers count from H₂ dissolved in the oxide, which could move that first error by 0.1 eV (6%) either way. Those are all in Si, SiGe, SiC or SiO₂, and no other material's, passivant's or step's energy was checked."}, {"for": ["H₂"], "about": "Plane-wave PAW DFT, with waves that fade out about a cutoff of 510 eV and end at 561, the one k-point (¼, ¼, ¼) and 0.01 eV of Gaussian smearing. A learned potential proposed each route, and r²SCAN and HSE06 each relaxed its ends and its elastic band, unless a member's note says otherwise. The other hybrids are single points on HSE06's path, and the other functionals on r²SCAN's. Each member has its own lowest route, so the partner atoms can differ, as well as what the series changes. A route has a start and an end. Each is this route's own local minimum, with the reactants or the products side by side, and their lowest form can lie well under it. A site alone was relaxed once from the clean stack's structure, with no search for lower forms. Against 10 measured activation energies of H₂'s reaction with dangling bonds and of the H's loss, with zero-point terms, HSE06 was 0.35 eV off on average (16% of their size). That missed our marks, but beat predicting no change between like cases. The others' mean misses were: HISS 0.36 eV (17%), r²SCAN 0.39 eV (18%). At the Si and Ge of a channel, its barriers counted from H₂ in the gas were on average 0.33 eV too low (21%), and its energies to free an H atom 0.48 eV too high (18%). Some of the measured barriers count from H₂ dissolved in the oxide, which could move that first error by 0.1 eV (6%) either way. Those are all in Si, SiGe, SiC or SiO₂, and no other material's, passivant's or step's energy was checked."}], "members": [{"member": "H that leaves", "note": "The step is H in the O vacancy → the vacancy + H on a nearby anion, in a cell of charge +1.", "HSE06": 0.19, "HISS": 0.27, "r²SCAN": 0.1}, {"member": "H₂", "note": "The step is the O vacancy + H₂ → 2 H on its cations. In HSE06 and r²SCAN the start's H₂ is stretched, so it is bound to the site and not free. In r²SCAN the start lies under 0.03 eV below the top, and so is hardly a minimum.", "HSE06": 1.33, "HISS": 1.46, "r²SCAN": 1.3, "r²SCAN+rVV10": 1.31, "RPBE": 1.18}, {"member": "a proton that strips its H", "note": "The step is H in the O vacancy + H on a nearby anion → the vacancy + H₂, in a cell of charge +2. In r²SCAN another route's start, with the reactants placed otherwise, lies 0.62 eV under this one's, so the barrier from there is that much higher.", "HSE06": 0.16, "HISS": 0.22, "r²SCAN": 0.12}], "agreement": {"margin": 0.05, "all methods": {"on_each_member's_sign": {"agree": 3, "disagree": 0}, "on_each_pair's_order": {"agree": 2, "disagree": 0, "too_close_to_tell": 1}}, "HISS against HSE06": {"on_each_member's_sign": {"agree": 3, "disagree": 0}, "on_each_pair's_order": {"agree": 2, "disagree": 0, "too_close_to_tell": 1}, "mean_difference": 0.09, "mean_absolute_difference_as_percent_of_the_mean_size": 16.1, "mean_absolute_difference_in_changes_between_members_as_percent_of_their_mean_size": 6.0}, "r²SCAN against HSE06": {"on_each_member's_sign": {"agree": 3, "disagree": 0}, "on_each_pair's_order": {"agree": 2, "disagree": 0, "too_close_to_tell": 1}, "mean_difference": -0.0533, "mean_absolute_difference_as_percent_of_the_mean_size": 9.5, "mean_absolute_difference_in_changes_between_members_as_percent_of_their_mean_size": 5.1}}}, {"quantity": "the reaction energy, in eV", "methods_and_checks": [{"for": ["H that leaves", "a proton that strips its H"], "about": "Plane-wave PAW DFT, with waves that fade out about a cutoff of 510 eV and end at 561, the one k-point (¼, ¼, ¼) and 0.01 eV of Gaussian smearing. A learned potential proposed each route, and r²SCAN and HSE06 each relaxed its ends and its elastic band, unless a member's note says otherwise. The other hybrids are single points on HSE06's path, and the other functionals on r²SCAN's. Each member has its own lowest route, so the partner atoms can differ, as well as what the series changes. A route has a start and an end. Each is this route's own local minimum, with the reactants or the products side by side, and their lowest form can lie well under it. Against 10 measured activation energies of H₂'s reaction with dangling bonds and of the H's loss, with zero-point terms, HSE06 was 0.35 eV off on average (16% of their size). That missed our marks, but beat predicting no change between like cases. The others' mean misses were: HISS 0.36 eV (17%), r²SCAN 0.39 eV (18%). At the Si and Ge of a channel, its barriers counted from H₂ in the gas were on average 0.33 eV too low (21%), and its energies to free an H atom 0.48 eV too high (18%). Some of the measured barriers count from H₂ dissolved in the oxide, which could move that first error by 0.1 eV (6%) either way. Those are all in Si, SiGe, SiC or SiO₂, and no other material's, passivant's or step's energy was checked."}, {"for": ["H₂"], "about": "Plane-wave PAW DFT, with waves that fade out about a cutoff of 510 eV and end at 561, the one k-point (¼, ¼, ¼) and 0.01 eV of Gaussian smearing. A learned potential proposed each route, and r²SCAN and HSE06 each relaxed its ends and its elastic band, unless a member's note says otherwise. The other hybrids are single points on HSE06's path, and the other functionals on r²SCAN's. Each member has its own lowest route, so the partner atoms can differ, as well as what the series changes. A route has a start and an end. Each is this route's own local minimum, with the reactants or the products side by side, and their lowest form can lie well under it. A site alone was relaxed once from the clean stack's structure, with no search for lower forms. Against 10 measured activation energies of H₂'s reaction with dangling bonds and of the H's loss, with zero-point terms, HSE06 was 0.35 eV off on average (16% of their size). That missed our marks, but beat predicting no change between like cases. The others' mean misses were: HISS 0.36 eV (17%), r²SCAN 0.39 eV (18%). At the Si and Ge of a channel, its barriers counted from H₂ in the gas were on average 0.33 eV too low (21%), and its energies to free an H atom 0.48 eV too high (18%). Some of the measured barriers count from H₂ dissolved in the oxide, which could move that first error by 0.1 eV (6%) either way. Those are all in Si, SiGe, SiC or SiO₂, and no other material's, passivant's or step's energy was checked."}], "members": [{"member": "H that leaves", "note": "The step is H in the O vacancy → the vacancy + H on a nearby anion, in a cell of charge +1.", "HSE06": 2.29, "HISS": 2.41, "r²SCAN": 2.41}, {"member": "H₂", "note": "The step is the O vacancy + H₂ → 2 H on its cations. In HSE06 and r²SCAN the start's H₂ is stretched, so it is bound to the site and not free. In r²SCAN the start lies under 0.03 eV below the top, and so is hardly a minimum.", "HSE06": -1.27, "HISS": -1.34, "r²SCAN": -1.28, "r²SCAN+rVV10": -1.28, "RPBE": -1.15}, {"member": "a proton that strips its H", "note": "The step is H in the O vacancy + H on a nearby anion → the vacancy + H₂, in a cell of charge +2. In r²SCAN another route's start, with the reactants placed otherwise, lies 0.62 eV under this one's, so the barrier from there is that much higher.", "HSE06": 0.63, "HISS": 0.69, "r²SCAN": 0.51}], "agreement": {"margin": 0.05, "all methods": {"on_each_member's_sign": {"agree": 3, "disagree": 0}, "on_each_pair's_order": {"agree": 3, "disagree": 0}}, "HISS against HSE06": {"on_each_member's_sign": {"agree": 3, "disagree": 0}, "on_each_pair's_order": {"agree": 3, "disagree": 0}, "mean_difference": 0.0367, "mean_absolute_difference_as_percent_of_the_mean_size": 6.0, "mean_absolute_difference_in_changes_between_members_as_percent_of_their_mean_size": 5.3}, "r²SCAN against HSE06": {"on_each_member's_sign": {"agree": 3, "disagree": 0}, "on_each_pair's_order": {"agree": 3, "disagree": 0}, "mean_difference": -0.00333, "mean_absolute_difference_as_percent_of_the_mean_size": 6.0, "mean_absolute_difference_in_changes_between_members_as_percent_of_their_mean_size": 6.7}}}]}